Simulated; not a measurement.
{"formula": "MgZnTe2", "space_group": "Pmn2_1", "property": "large polarons", "method": {"name": "r²SCAN+rVV10, by Fröhlich's model and Feynman's solution of it, from the band masses, the Born charges and the vibrations at Γ, with the response to a field in r²SCAN", "program": "dft", "known_error": "In our tests on six simple semiconductors and halides, the electrons' coupling lay within 20% of the value that follows from measurements in five (listed by Devreese, arXiv:cond-mat/0004497) and was half of it in CuCl (whose measured phonon we took from memory), and holes, edges of d or f bands and compounds of Pb, Bi or Po weren't tested."}, "notes": ["Spin–orbit coupling is left out. Where an edge is made of the levels of Te, other than s levels, it can change that carrier's mass severalfold, and the other values change with the mass.", "Masses are in electron masses, at the polar phonons' energy from each band edge, and α is the Fröhlich coupling. The model leaves out short-range forces, which can trap a carrier whatever its α.", "The remaining notes are on the crystal's structure and ground state.", "The gap in r²SCAN+rVV10 is typically 20 to 30% too narrow, by our tests.", "With spin–orbit coupling a gap in r²SCAN+rVV10 is usually too narrow, so it needn't be nearer the real one than the gap without."], "caution": "The crystal's structure or ground state is in some doubt; see the notes after the results.", "structure": {"cell": {"a": 4.396, "b": 7.728, "c": 7.226}, "sites": [["Mg", "2a", 0, 0.086, 0], ["Zn", "2a", 0, 0.4233, 0.4981], ["Te", "2a", 0, 0.0997, 0.617], ["Te", "2a", 0, 0.4262, 0.1305]], "relaxed_in": "r²SCAN+rVV10", "starting_structure": "a calculated one from the Alexandria database"}, "values": {"electron_frohlich_coupling": 0.424, "electron_polaron_binding_meV": 13, "electron_polaron_mass_m_e": 0.2, "hole_frohlich_coupling": 0.838, "hole_polaron_binding_meV": 25, "hole_polaron_mass_m_e": 0.86, "mean_longitudinal_polar_phonon_meV": 30}, "ground_state": {"method": "r²SCAN+rVV10", "program": "dft", "energy_above_hull_meV_per_atom": 21, "magnetic_order": "none"}, "notes_on_the_results": {"notes": ["ε∞ is 6.21 and ε₀ is 8.66, and 1/ε∞ − 1/ε₀, as a mean over directions, is 0.0456. The longitudinal polar modes that screen most lie between 22 and 36 meV.", "Electrons, at Γ: the conductivity mass is 0.19, and α uses ⟨√m⟩² = 0.19, over 2 bands. Summed over the polar modes, α is 0.42, and with a mean phonon of 30 meV the length √(ħ/2mω) is 26.3 Å. The polaron is bound by 12.6 meV, and its mass is 0.20.", "Holes, at Γ: the conductivity mass is 0.71, and α uses ⟨√m⟩² = 0.72. Summed over the polar modes, α is 0.84, and with a mean phonon of 30 meV the length √(ħ/2mω) is 13.3 Å. The polaron is bound by 25.1 meV, and its mass is 0.86. With the band's anisotropy, the coupling adds to the polaron's mass, to first order, as α = 1.07 would in a round band. By direction and band, the masses run from about 0.17 to 1.7 or more, so one mass stands for them only roughly.", "Each band within 0.12 eV of an edge is calculated out to 0.4 Å⁻¹ from it, and interpolated smoothly between the calculated directions. The conductivity mass is from the carriers' mean squared speed in those bands, by Boltzmann's weights. Their kT is set to two fifths of the phonons' energy, so that a parabolic band's current would be carried at that energy.", "For the coupling and the range of masses, a band is taken as a parabola in each direction, which understates α and the polaron's mass where it flattens further out. Where it doesn't reach the phonons' energy, the parabola is fitted where it comes nearest to that, and is rough. In the coupling, a split-off band counts by its Boltzmann factor at 300 K, or is left out if it's over 0.04 eV away and flat in some direction. A polaron's mass is the conductivity mass times the factor that Feynman's whole solution gives for the ellipsoid that best fits its band.", "The remaining notes are on the crystal's structure and ground state.", "Another structure of this formula, one from Alexandria in space group I-42d, lies 5 meV per atom below the crystal."]}, "run_times": {"this_property": ["r²SCAN+rVV10 finite-difference Γ-point phonons with their ground state (8 atoms, 60 k-points): 44 s on 16 vCPUs (AMD EPYC).", "r²SCAN DFPT permittivity and Born charges with their ground state (8 atoms, 60 k-points, 200-point k-mesh for the density and further k-points of its own for the field's response): 43 s on 16 vCPUs (AMD EPYC).", "r²SCAN+rVV10 single point with band energies, 2 runs (8 atoms, 54 k-points): 8 s (bands at 7 k-points) and 14 s (bands at 56 k-points) on 4 vCPUs (AMD EPYC).", "Together these used 25 vCPU-minutes."]}}